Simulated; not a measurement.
{"material": "amorphous Hf₇₂Al₂₈ oxide", "nominal_atomic_percent": {"Al": 9.79, "Hf": 25.17, "O": 65.03}, "how_its_cells_were_made": "The learned potential PET-MAD-S 1.6 cooled 6 melts of about 102 atoms (starting temperature 4100 to 4500 K) at 89 to 98 K/ps, with its pressure corrected to DFT's, to 45% of their starting temperature, and then to 300 K in a few ps. VASP, in r²SCAN+rVV10 without spin, then relaxed each glass's atoms and volume at 0 K. Springs kept the hot anions from pairing. So fast a quench leaves more disorder than a real glass has, and the composition may really crystallise or unmix.", "cell": "Number 4 of 6. One cell's values scatter about the glass's.", "atoms_in_the_cell": {"Al": 10, "Hf": 26, "O": 67}, "structure": {"method": "A learned potential's quench, last relaxed in r²SCAN+rVV10 by our DFT code.", "cubic_cell_side_angstrom": 10.604, "positions_angstrom": {"Al": [[10.39, 7.1, 4.17], [0.18, 5.76, 7.07], [8.44, 3.48, 3.24], [7.81, 5.88, 8.19], [8.08, 5.58, 5.32], [5.68, 7.35, 6.45], [5.44, 4.41, 3.82], [2.57, 8.19, 6.42], [1.1, 2.29, 10.11], [2.18, 8.22, 3.57]], "Hf": [[6.78, 1.22, 4.58], [0.05, 8.08, 8.76], [1.51, 3.27, 2.99], [2.61, 0.42, 1.57], [3.64, 7.99, 9.83], [5.55, 10.38, 7.37], [7.64, 8.74, 4.34], [8.32, 3.32, 10.5], [2.94, 0.48, 4.95], [9.73, 8.51, 1.47], [3.68, 5.61, 1.58], [10.29, 10.31, 5.66], [2.37, 0.26, 8.4], [7.28, 6.18, 1.95], [3.01, 4.99, 8.76], [4.51, 2.38, 10.0], [4.89, 2.88, 6.43], [2.92, 5.38, 5.13], [7.0, 8.56, 9.69], [0.6, 5.43, 0.17], [6.66, 0.8, 1.37], [1.12, 2.84, 6.66], [4.9, 8.79, 2.15], [8.49, 2.92, 6.88], [9.18, 0.4, 8.96], [9.94, 0.94, 2.26]], "O": [[5.09, 9.11, 8.98], [0.52, 10.13, 1.39], [6.36, 7.7, 3.02], [4.64, 1.16, 1.23], [1.15, 1.95, 1.32], [9.38, 6.66, 7.98], [3.93, 7.21, 5.77], [2.56, 6.3, 10.55], [0.49, 0.86, 9.26], [8.24, 10.55, 5.2], [10.18, 4.05, 7.16], [8.9, 7.07, 2.98], [8.39, 2.26, 8.76], [1.57, 0.73, 6.57], [4.31, 1.21, 8.25], [7.77, 4.92, 9.6], [6.42, 2.43, 0.04], [10.09, 2.98, 2.87], [7.69, 1.89, 2.74], [8.36, 4.43, 1.64], [7.89, 7.37, 0.51], [10.43, 3.57, 10.39], [1.59, 6.74, 4.57], [8.65, 9.87, 2.52], [9.61, 8.51, 4.97], [6.61, 7.17, 8.1], [3.07, 2.5, 5.88], [4.85, 0.69, 5.53], [9.92, 1.51, 6.75], [0.96, 5.59, 8.85], [8.72, 1.14, 0.44], [4.91, 4.84, 5.55], [0.32, 0.66, 4.02], [2.75, 1.23, 10.23], [1.58, 4.94, 1.85], [7.13, 7.01, 5.43], [9.14, 9.2, 9.99], [7.34, 4.86, 3.87], [8.29, 2.78, 4.91], [0.61, 7.97, 2.76], [7.3, 10.21, 8.46], [3.56, 4.0, 0.07], [3.42, 9.32, 0.76], [9.82, 5.86, 5.34], [6.31, 9.56, 0.7], [3.51, 4.45, 3.38], [1.8, 9.22, 5.12], [4.98, 7.18, 0.62], [6.12, 10.35, 3.23], [5.56, 2.77, 4.32], [6.64, 1.77, 6.73], [1.91, 2.92, 8.58], [1.11, 7.41, 7.09], [10.08, 9.63, 7.63], [3.44, 9.63, 7.07], [3.85, 6.68, 8.29], [3.5, 7.27, 2.77], [5.56, 5.03, 2.13], [4.63, 3.76, 8.27], [1.23, 3.85, 4.82], [6.07, 9.05, 5.97], [10.53, 7.24, 0.08], [2.11, 4.87, 6.87], [7.58, 4.78, 6.82], [1.91, 9.0, 9.15], [2.75, 1.64, 3.29], [3.28, 9.75, 3.24]]}}, "density": {"method": "The volume that VASP's r²SCAN+rVV10 gave after the learned potential's quench.", "known_error": "It was 4% from the measured density (root mean square) in 45 oxide glasses and dense films.", "g_per_cm3": 8.33}, "thermal_conductivity": {"method": "Calculated by the harmonic theory of Allen and Feldman, in r²SCAN+rVV10 without spin, by our plane-wave PAW DFT code. That relaxed the cell's atoms again at its volume, to 0.003 eV/Å, and found its force constants by perturbation theory, at 500 eV and Γ. They were interpolated to 4×4×4 wavevectors, with the long-ranged forces of the Born charges. A mode's diffusivity sums its couplings to the others by the heat flux, and we gave that sum's delta function a Gaussian's standard deviation of 1.2 meV, which is four spacings of the lower half of the modes. The modes have Bose–Einstein statistics, and the structure is frozen at every temperature. Anharmonicity, the long free paths of sound waves, any electrons' heat and a film's interfaces are left out.", "known_error": "It usually reads low, and it failed its check on films. For about 55 bulk oxide glasses at room temperature, it gave a median 0.8 of the measured value, and 0.65 to 1.1 for eight in ten. About a quarter of those were measured as diffusivities, which we multiplied by our own heat capacities. For 19 oxide and nitride films the median was 0.8 too, but that range was 0.5 to 1.6, and it predicted the changes between one laboratory's films no better than assuming none. In–Zn and In–Ga–Zn oxides read 0.45 to 0.75, and no oxide of Hf or Zr could be checked. Other temperatures are nearly unchecked, and the cold values can be much lower still, as Si₃N₄'s was at 100 K.", "at_300_k_w_per_m_k": 0.891, "along_x_y_and_z_at_300_k_w_per_m_k": [0.894, 0.894, 0.885], "by_temperature_w_per_m_k": {"100 K": 0.403, "150 K": 0.577, "200 K": 0.714, "250 K": 0.816, "300 K": 0.891, "400 K": 0.986, "500 K": 1.04, "600 K": 1.07}}, "dielectric_response": {"method": "Perturbation theory in r²SCAN+rVV10 by our DFT code, on a shifted 2×2×2 mesh, with the ions' part from the harmonic modes at Γ. One soft mode can dominate that part in a cell.", "known_error": "These weren't themselves checked against measurements. In 356 oxide cells both constants were a median 2% above those of a method in VASP, whose static constant erred by about 25% against measured oxides. That one was 1.6 to 1.8 times too high for five of nine films with much La or Zr, and only 0.4 to 0.6 of the four highest measured constants, those of Nb₂O₅, SrTa₂O₆, LaLuO₃ and a bismuth borate.", "electronic_dielectric_constant": 4.1, "static_dielectric_constant": 18.7, "mean_born_charges_e": {"Al": 3.1, "Hf": 4.91, "O": -2.37}}, "run_times": ["r²SCAN+rVV10 relaxation, perturbation theory with a field and Allen–Feldman sums in our DFT code (103 atoms): 860 s on 16 vCPUs (AMD EPYC)."]}